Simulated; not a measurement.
{"material": "amorphous P₂O₅ on Ge", "family": "amorphous insulators on silicon, germanium and other cubic channels", "design": {"channel": "Ge", "host": "P", "guest": null, "share": 0.1, "nitrogen": 0}, "what": "one periodic stack of amorphous P₂O₅ and Ge(001), with two interfaces", "formula": "Ge88O111P38", "method": "A stack is periodic, with two abrupt interfaces on Ge(001), and has no native oxide, interlayer, hydrogen or fixed charge. The insulator has just enough extra anions to take the electrons of the faces' cut bonds. The insulator was melted and quenched between the faces by the learned potential PET-MAD, with every mass set to 25 u, under restraints that keep the channel whole, its back bonds free of anions, the anions apart and the film unpolarised. Then r²SCAN relaxed it for up to about eight steps at one k-point, with the channel's inner planes held, and lined up the two sides by the potentials at their atoms. The insulator's edges are medians over 6 cells of the glass alone, which PET-MAD quenched and r²SCAN relaxed. They are from PBE0 with 1/ε∞ of exact exchange, in one snapshot of PET-MAD's zero-point and 300 K vibrations. The channel's edges are HSE06's at r²SCAN's lattice, with the valence edge raised as spin–orbit coupling raises r²SCAN's. The code is our DFT code, but for the channel's lattice and spin–orbit shift and the glass's ε∞, which are VASP's.", "check_against_measurements": {"summary": "This method failed its check, against internal photoemission from one group on 12 channels and photoemission from seven groups on silicon. Between channels, a change in the insulator's conduction edge over the channel's valence edge was 0.68 eV off (root mean square), where 0.5 was allowed and predicting no change gives 0.70. A change of insulator was 0.69 eV off for electrons, against 0.64, and 0.87 for holes, against 0.92. Without silica, both were about twice as far off as predicting no change. Against internal photoemission, the conduction edges of insulators other than silica lay 0.5 eV too low on silicon, on average, and 0.5 eV too high on germanium. Barriers for holes were 0.7 eV too high on average, and Al₂O₃'s and HfO₂'s on silicon 0.9 to 2.3 eV too high. Nine of the alloy channels weren't compared, SiGe among them. The channel's gap, which the barrier for electrons subtracts, is unchecked, as are the density, the permittivity and the bonds.", "properties": {}}, "caveats": ["The potential feels no long-range field, and it sets where the ions near the interface end up, and so the interface's dipole. Melting eight pairs again in r²SCAN moved their mean barriers by up to 0.7 eV, and the standard errors leave that out.", "A stack has a gap if r²SCAN gives it over 0.3 eV at its one k-point. The others are averaged in, and the mean is unsound if they are the majority.", "By our own rule, a cell is partly crystallised if its cations' strongest Bragg peak is over half a perfect crystal's. Glassy ones have 0.15 to 0.4 of it, and some lie between.", "The hybrid's gaps of these glasses can miss those of real films by about 2 eV either way. Silica's is 9.9 eV against a measured 8.9 (Afanas'ev and Stesmans, 2000)."], "this_stack": {"electron_barrier_ev": null, "hole_barrier_ev": null, "r2scan_gap_at_one_k_point_ev": 0.175}, "mean_of_all_stacks": {"electron_barrier_ev": null, "hole_barrier_ev": null, "percent_with_a_gap": 20.0}, "partly_crystallised": false, "strongest_bragg_peak_of_the_cations": 0.268, "mean_atom_of_the_channel_faces": {"bonds_to_insulator_anions": 2.5, "bonds_to_insulator_cations": 0.062, "bonds_along_the_face": 0.0, "share_with_under_four_bonds": 0.0}, "largest_force_left_ev_angstrom": 1.041, "quench_ps": 14.7, "structure_from_learned_potential": {"lattice_angstrom": [[11.361, 0.0, 0.0], [0.0, 11.361, 0.0], [0.0, 0.0, 36.19]], "sites_fractional": [["Ge", 0.9693, 0.9526, 0.3942], ["Ge", 0.314, 0.2296, 0.4272], ["Ge", 0.0508, 0.511, 0.3872], ["Ge", 0.2488, 0.7119, 0.3819], ["Ge", 0.5189, 0.0268, 0.384], ["Ge", 0.7285, 0.2234, 0.3939], ["Ge", 0.5877, 0.5477, 0.4038], ["Ge", 0.7589, 0.7599, 0.3842], ["Ge", 0.1598, 0.3552, 0.353], ["Ge", 0.3629, 0.1577, 0.3584], ["Ge", 0.1269, 0.8693, 0.3534], ["Ge", 0.4017, 0.5995, 0.3519], ["Ge", 0.6302, 0.3842, 0.3569], ["Ge", 0.8854, 0.1235, 0.3576], ["Ge", 0.6292, 0.8805, 0.3468], ["Ge", 0.8876, 0.6176, 0.3536], ["Ge", 0.0065, 0.2548, 0.3161], ["Ge", 0.2507, 0.0083, 0.3173], ["Ge", 0.0015, 0.7493, 0.3134], ["Ge", 0.2545, 0.4991, 0.3126], ["Ge", 0.5008, 0.261, 0.3161], ["Ge", 0.759, 0.01, 0.3133], ["Ge", 0.498, 0.7488, 0.3134], ["Ge", 0.7549, 0.5003, 0.3148], ["Ge", 0.125, 0.125, 0.2747], ["Ge", 0.375, 0.375, 0.2747], ["Ge", 0.125, 0.625, 0.2747], ["Ge", 0.375, 0.875, 0.2747], ["Ge", 0.625, 0.125, 0.2747], ["Ge", 0.875, 0.375, 0.2747], ["Ge", 0.625, 0.625, 0.2747], ["Ge", 0.875, 0.875, 0.2747], ["Ge", 0.0, 0.0, 0.2354], ["Ge", 0.25, 0.25, 0.2354], ["Ge", 0.0, 0.5, 0.2354], ["Ge", 0.25, 0.75, 0.2354], ["Ge", 0.5, 0.0, 0.2354], ["Ge", 0.75, 0.25, 0.2354], ["Ge", 0.5, 0.5, 0.2354], ["Ge", 0.75, 0.75, 0.2354], ["Ge", 0.125, 0.375, 0.1962], ["Ge", 0.375, 0.125, 0.1962], ["Ge", 0.125, 0.875, 0.1962], ["Ge", 0.375, 0.625, 0.1962], ["Ge", 0.625, 0.375, 0.1962], ["Ge", 0.875, 0.125, 0.1962], ["Ge", 0.625, 0.875, 0.1962], ["Ge", 0.875, 0.625, 0.1962], ["Ge", 0.0, 0.25, 0.157], ["Ge", 0.25, 0.0, 0.157], ["Ge", 0.0, 0.75, 0.157], ["Ge", 0.25, 0.5, 0.157], ["Ge", 0.5, 0.25, 0.157], ["Ge", 0.75, 0.0, 0.157], ["Ge", 0.5, 0.75, 0.157], ["Ge", 0.75, 0.5, 0.157], ["Ge", 0.125, 0.125, 0.1177], ["Ge", 0.375, 0.375, 0.1177], ["Ge", 0.125, 0.625, 0.1177], ["Ge", 0.375, 0.875, 0.1177], ["Ge", 0.625, 0.125, 0.1177], ["Ge", 0.875, 0.375, 0.1177], ["Ge", 0.625, 0.625, 0.1177], ["Ge", 0.875, 0.875, 0.1177], ["Ge", 0.0023, 0.9944, 0.0779], ["Ge", 0.2438, 0.2566, 0.0786], ["Ge", 0.9967, 0.5033, 0.0743], ["Ge", 0.2549, 0.7404, 0.0783], ["Ge", 0.5083, 0.9925, 0.0804], ["Ge", 0.7612, 0.2444, 0.0786], ["Ge", 0.5048, 0.4961, 0.08], ["Ge", 0.7591, 0.7472, 0.0761], ["Ge", 0.1174, 0.3706, 0.0317], ["Ge", 0.385, 0.1265, 0.0485], ["Ge", 0.1314, 0.8636, 0.0395], ["Ge", 0.3639, 0.5968, 0.0405], ["Ge", 0.6432, 0.3826, 0.0425], ["Ge", 0.8553, 0.0945, 0.0389], ["Ge", 0.6314, 0.8786, 0.0373], ["Ge", 0.8892, 0.6431, 0.0311], ["Ge", 0.0155, 0.1904, 0.0028], ["Ge", 0.2539, 0.0157, 0.0098], ["Ge", 0.0394, 0.773, 0.983], ["Ge", 0.2982, 0.4272, 0.9913], ["Ge", 0.5179, 0.2437, 0.0121], ["Ge", 0.668, 0.0152, 0.9807], ["Ge", 0.5058, 0.7235, 0.0091], ["Ge", 0.7247, 0.5315, 0.9971], ["O", 0.0384, 0.9633, 0.4405], ["P", 0.2632, 0.1188, 0.6468], ["P", 0.3638, 0.3662, 0.7348], ["O", 0.5186, 0.5772, 0.7723], ["P", 0.3726, 0.8676, 0.4432], ["O", 0.1521, 0.0873, 0.4853], ["O", 0.3752, 0.5391, 0.9607], ["O", 0.8064, 0.6887, 0.4729], ["O", 0.7264, 0.4707, 0.9505], ["O", 0.6076, 0.3781, 0.4765], ["O", 0.2655, 0.7095, 0.8955], ["O", 0.2298, 0.3179, 0.7345], ["O", 0.4986, 0.7893, 0.7924], ["O", 0.9159, 0.8353, 0.7556], ["P", 0.3498, 0.7035, 0.6289], ["O", 0.4582, 0.0243, 0.7259], ["O", 0.4266, 0.7935, 0.9701], ["O", 0.8998, 0.3128, 0.5451], ["P", 0.5487, 0.8961, 0.5016], ["O", 0.1913, 0.3213, 0.4436], ["O", 0.8541, 0.8583, 0.4086], ["O", 0.5249, 0.4252, 0.9218], ["P", 0.1584, 0.0147, 0.4491], ["O", 0.3139, 0.6802, 0.7691], ["O", 0.0103, 0.306, 0.4833], ["O", 0.7624, 0.9827, 0.7322], ["O", 0.137, 0.6251, 0.9836], ["O", 0.3751, 0.4014, 0.7759], ["P", 0.1894, 0.4138, 0.9121], ["O", 0.4413, 0.7418, 0.6038], ["P", 0.0537, 0.3188, 0.4415], ["O", 0.2227, 0.1685, 0.6861], ["O", 0.3179, 0.4687, 0.8983], ["O", 0.9845, 0.9778, 0.9125], ["O", 0.3937, 0.0665, 0.6597], ["O", 0.9417, 0.9193, 0.9792], ["O", 0.4899, 0.7436, 0.7288], ["P", 0.9093, 0.9296, 0.5278], ["P", 0.355, 0.9287, 0.5518], ["P", 0.1551, 0.2874, 0.6987], ["O", 0.122, 0.8375, 0.9438], ["O", 0.6304, 0.1517, 0.7445], ["P", 0.9517, 0.1451, 0.698], ["O", 0.3472, 0.9741, 0.589], ["O", 0.4358, 0.2424, 0.7287], ["P", 0.5988, 0.6738, 0.8919], ["O", 0.3956, 0.6816, 0.6703], ["P", 0.4931, 0.1418, 0.7518], ["O", 0.0057, 0.2241, 0.4181], ["O", 0.4822, 0.8833, 0.5402], ["O", 0.6212, 0.1183, 0.4074], ["O", 0.1907, 0.9161, 0.8845], ["O", 0.8222, 0.4249, 0.4884], ["P", 0.0455, 0.5602, 0.9584], ["O", 0.3944, 0.4482, 0.7059], ["P", 0.7129, 0.0988, 0.7131], ["P", 0.0112, 0.0806, 0.8088], ["O", 0.2741, 0.5943, 0.6172], ["O", 0.0352, 0.9087, 0.5205], ["O", 0.6365, 0.6941, 0.4077], ["O", 0.117, 0.0277, 0.7929], ["O", 0.2479, 0.7973, 0.6369], ["O", 0.3282, 0.0172, 0.5194], ["P", 0.7877, 0.7894, 0.4971], ["P", 0.5153, 0.7342, 0.6864], ["O", 0.5463, 0.9713, 0.9496], ["O", 0.9599, 0.6663, 0.9515], ["O", 0.8938, 0.0439, 0.7838], ["P", 0.2394, 0.6977, 0.5261], ["O", 0.4343, 0.968, 0.4239], ["O", 0.1506, 0.118, 0.9942], ["O", 0.5038, 0.8774, 0.6759], ["O", 0.9556, 0.5761, 0.5828], ["O", 0.3976, 0.4253, 0.4968], ["P", 0.4405, 0.6862, 0.7665], ["O", 0.6442, 0.7999, 0.5046], ["O", 0.1113, 0.6728, 0.5418], ["O", 0.3301, 0.9908, 0.9654], ["O", 0.9546, 0.1381, 0.9578], ["O", 0.78, 0.0121, 0.944], ["O", 0.9658, 0.1381, 0.6585], ["O", 0.0105, 0.4453, 0.4315], ["O", 0.1578, 0.4794, 0.5708], ["P", 0.299, 0.8261, 0.8834], ["P", 0.4721, 0.4205, 0.4645], ["O", 0.1422, 0.6251, 0.405], ["O", 0.8322, 0.9158, 0.4865], ["O", 0.2088, 0.0855, 0.4176], ["O", 0.3498, 0.7624, 0.4191], ["P", 0.9332, 0.3763, 0.5124], ["O", 0.01, 0.778, 0.8821], ["O", 0.6261, 0.6878, 0.6743], ["O", 0.652, 0.7648, 0.9144], ["O", 0.8441, 0.7946, 0.5366], ["O", 0.6537, 0.0808, 0.6782], ["O", 0.218, 0.3646, 0.9509], ["O", 0.2488, 0.9108, 0.458], ["O", 0.6066, 0.6294, 0.9869], ["O", 0.1866, 0.0019, 0.6449], ["P", 0.6677, 0.437, 0.9135], ["O", 0.0394, 0.2338, 0.7186], ["O", 0.4739, 0.6314, 0.9083], ["O", 0.4964, 0.5398, 0.4441], ["O", 0.5576, 0.7089, 0.8518], ["O", 0.457, 0.1193, 0.7892], ["P", 0.8915, 0.9574, 0.7489], ["O", 0.2421, 0.2249, 0.5335], ["P", 0.4171, 0.972, 0.6892], ["O", 0.8247, 0.1844, 0.714], ["O", 0.3657, 0.8326, 0.8453], ["O", 0.4382, 0.3361, 0.4317], ["P", 0.9159, 0.0113, 0.9491], ["O", 0.3197, 0.6096, 0.549], ["O", 0.1357, 0.3765, 0.6711], ["O", 0.4687, 0.4815, 0.8343], ["O", 0.4489, 0.828, 0.4762], ["O", 0.9737, 0.0259, 0.72], ["P", 0.4207, 0.5141, 0.922], ["O", 0.2689, 0.8211, 0.5444], ["O", 0.2662, 0.1981, 0.6162], ["P", 0.1916, 0.881, 0.6665], ["O", 0.2528, 0.6885, 0.4865], ["O", 0.858, 0.0225, 0.5504], ["P", 0.4272, 0.9116, 0.9499], ["O", 0.7121, 0.3331, 0.8955], ["O", 0.5764, 0.0132, 0.4888], ["P", 0.7308, 0.3927, 0.458], ["P", 0.0479, 0.5562, 0.5564], ["O", 0.3518, 0.1658, 0.4722], ["O", 0.6687, 0.5549, 0.888], ["O", 0.1427, 0.3356, 0.8844], ["P", 0.5004, 0.4488, 0.7964], ["O", 0.7271, 0.4899, 0.4295], ["O", 0.9902, 0.4556, 0.9762], ["O", 0.0105, 0.4928, 0.5184], ["O", 0.7676, 0.2748, 0.4407], ["P", 0.2708, 0.1387, 0.5058], ["O", 0.0864, 0.8413, 0.6845], ["O", 0.6221, 0.1624, 0.9849], ["P", 0.2905, 0.513, 0.5798], ["O", 0.5944, 0.3716, 0.7834], ["O", 0.3969, 0.8916, 0.9083], ["O", 0.5695, 0.9328, 0.8425], ["O", 0.4122, 0.3221, 0.9861], ["O", 0.1097, 0.5283, 0.9204], ["P", 0.5043, 0.8278, 0.8336], ["O", 0.3748, 0.4202, 0.5844], ["O", 0.2972, 0.908, 0.6966], ["P", 0.0708, 0.8633, 0.9046]]}, "structure_after_r2scan": {"lattice_angstrom": [[11.361, 0.0, 0.0], [0.0, 11.361, 0.0], [0.0, 0.0, 36.19]], "sites_fractional": [["Ge", 0.9695, 0.9584, 0.3897], ["Ge", 0.3098, 0.2204, 0.4279], ["Ge", 0.0478, 0.5108, 0.3865], ["Ge", 0.2445, 0.7121, 0.3808], ["Ge", 0.5155, 0.023, 0.3832], ["Ge", 0.7259, 0.2177, 0.393], ["Ge", 0.5608, 0.5287, 0.3986], ["Ge", 0.7503, 0.7533, 0.3959], ["Ge", 0.1513, 0.3567, 0.3514], ["Ge", 0.3593, 0.1558, 0.3591], ["Ge", 0.1269, 0.8699, 0.3522], ["Ge", 0.394, 0.5994, 0.3504], ["Ge", 0.6308, 0.3747, 0.3555], ["Ge", 0.8806, 0.1237, 0.3555], ["Ge", 0.6287, 0.8708, 0.3499], ["Ge", 0.8799, 0.6197, 0.357], ["Ge", 0.0037, 0.252, 0.3151], ["Ge", 0.2508, 0.0078, 0.3168], ["Ge", 0.9977, 0.746, 0.3144], ["Ge", 0.2517, 0.4955, 0.312], ["Ge", 0.4976, 0.257, 0.3162], ["Ge", 0.7536, 0.0032, 0.3141], ["Ge", 0.4968, 0.747, 0.3132], ["Ge", 0.7542, 0.5006, 0.3157], ["Ge", 0.125, 0.125, 0.2747], ["Ge", 0.375, 0.375, 0.2747], ["Ge", 0.125, 0.625, 0.2747], ["Ge", 0.375, 0.875, 0.2747], ["Ge", 0.625, 0.125, 0.2747], ["Ge", 0.875, 0.375, 0.2747], ["Ge", 0.625, 0.625, 0.2747], ["Ge", 0.875, 0.875, 0.2747], ["Ge", 0.0, 0.0, 0.2354], ["Ge", 0.25, 0.25, 0.2354], ["Ge", 0.0, 0.5, 0.2354], ["Ge", 0.25, 0.75, 0.2354], ["Ge", 0.5, 0.0, 0.2354], ["Ge", 0.75, 0.25, 0.2354], ["Ge", 0.5, 0.5, 0.2354], ["Ge", 0.75, 0.75, 0.2354], ["Ge", 0.125, 0.375, 0.1962], ["Ge", 0.375, 0.125, 0.1962], ["Ge", 0.125, 0.875, 0.1962], ["Ge", 0.375, 0.625, 0.1962], ["Ge", 0.625, 0.375, 0.1962], ["Ge", 0.875, 0.125, 0.1962], ["Ge", 0.625, 0.875, 0.1962], ["Ge", 0.875, 0.625, 0.1962], ["Ge", 0.0, 0.25, 0.157], ["Ge", 0.25, 0.0, 0.157], ["Ge", 0.0, 0.75, 0.157], ["Ge", 0.25, 0.5, 0.157], ["Ge", 0.5, 0.25, 0.157], ["Ge", 0.75, 0.0, 0.157], ["Ge", 0.5, 0.75, 0.157], ["Ge", 0.75, 0.5, 0.157], ["Ge", 0.125, 0.125, 0.1177], ["Ge", 0.375, 0.375, 0.1177], ["Ge", 0.125, 0.625, 0.1177], ["Ge", 0.375, 0.875, 0.1177], ["Ge", 0.625, 0.125, 0.1177], ["Ge", 0.875, 0.375, 0.1177], ["Ge", 0.625, 0.625, 0.1177], ["Ge", 0.875, 0.875, 0.1177], ["Ge", 0.9983, 0.9963, 0.0776], ["Ge", 0.2411, 0.2574, 0.0791], ["Ge", 0.9954, 0.5049, 0.0739], ["Ge", 0.2521, 0.7421, 0.0783], ["Ge", 0.5042, 0.9953, 0.0808], ["Ge", 0.7571, 0.2479, 0.0787], ["Ge", 0.5013, 0.4991, 0.08], ["Ge", 0.7535, 0.7522, 0.0759], ["Ge", 0.1123, 0.3673, 0.0329], ["Ge", 0.3785, 0.1266, 0.048], ["Ge", 0.1249, 0.8634, 0.0387], ["Ge", 0.3569, 0.596, 0.0403], ["Ge", 0.635, 0.3832, 0.0418], ["Ge", 0.846, 0.0963, 0.0391], ["Ge", 0.6207, 0.8786, 0.0372], ["Ge", 0.8784, 0.6423, 0.0314], ["Ge", 0.0056, 0.1929, 0.0046], ["Ge", 0.2419, 0.0187, 0.0104], ["Ge", 0.0196, 0.7645, 0.986], ["Ge", 0.2844, 0.4266, 0.9922], ["Ge", 0.5061, 0.2475, 0.0117], ["Ge", 0.6597, 0.0211, 0.9834], ["Ge", 0.4978, 0.7221, 0.0102], ["Ge", 0.7149, 0.5326, 0.9964], ["O", 0.0284, 0.9647, 0.4374], ["P", 0.2189, 0.1311, 0.6537], ["P", 0.3231, 0.376, 0.7399], ["O", 0.4879, 0.5839, 0.775], ["P", 0.3617, 0.8645, 0.4426], ["O", 0.1368, 0.0795, 0.4853], ["O", 0.3644, 0.5384, 0.9615], ["O", 0.7351, 0.743, 0.4483], ["O", 0.7134, 0.4704, 0.9494], ["O", 0.6074, 0.3767, 0.477], ["O", 0.2496, 0.7135, 0.8971], ["O", 0.1887, 0.3285, 0.7408], ["O", 0.4701, 0.7962, 0.7948], ["O", 0.8735, 0.8476, 0.7681], ["P", 0.3124, 0.7147, 0.6348], ["O", 0.4129, 0.0344, 0.7333], ["O", 0.4122, 0.7932, 0.9724], ["O", 0.8817, 0.2965, 0.5405], ["P", 0.5243, 0.8933, 0.5047], ["O", 0.1899, 0.3199, 0.4425], ["O", 0.8476, 0.878, 0.4048], ["O", 0.5128, 0.4302, 0.9203], ["P", 0.1472, 0.0113, 0.4483], ["O", 0.285, 0.6897, 0.7707], ["O", 0.0086, 0.3073, 0.4824], ["O", 0.7195, 0.9881, 0.7403], ["O", 0.1166, 0.6186, 0.9839], ["O", 0.3389, 0.4144, 0.7804], ["P", 0.1748, 0.4156, 0.9124], ["O", 0.4026, 0.7493, 0.6088], ["P", 0.0527, 0.3203, 0.4405], ["O", 0.1742, 0.1781, 0.6927], ["O", 0.3034, 0.4726, 0.8989], ["O", 0.9712, 0.9824, 0.9155], ["O", 0.3493, 0.0813, 0.6672], ["O", 0.9281, 0.9251, 0.9821], ["O", 0.4656, 0.7504, 0.7322], ["P", 0.9181, 0.8695, 0.522], ["P", 0.3328, 0.9237, 0.5553], ["P", 0.109, 0.298, 0.7061], ["O", 0.1003, 0.8326, 0.9461], ["O", 0.5865, 0.1566, 0.7525], ["P", 0.9102, 0.1491, 0.7093], ["O", 0.3299, 0.9803, 0.5909], ["O", 0.3937, 0.2514, 0.7338], ["P", 0.5805, 0.6834, 0.8935], ["O", 0.3601, 0.6933, 0.6757], ["P", 0.4488, 0.1544, 0.759], ["O", 0.0022, 0.2279, 0.4167], ["O", 0.4573, 0.8695, 0.5423], ["O", 0.62, 0.1117, 0.4066], ["O", 0.1763, 0.9223, 0.8892], ["O", 0.8213, 0.4279, 0.4856], ["P", 0.025, 0.5566, 0.9577], ["O", 0.3506, 0.455, 0.7097], ["P", 0.6696, 0.1035, 0.7214], ["P", 0.9297, 0.1039, 0.8264], ["O", 0.2351, 0.6057, 0.6235], ["O", 0.0345, 0.8594, 0.5048], ["O", 0.6059, 0.6756, 0.396], ["O", 0.0461, 0.086, 0.81], ["O", 0.2124, 0.8099, 0.6425], ["O", 0.3047, 0.0038, 0.5209], ["P", 0.7553, 0.7997, 0.4855], ["P", 0.4817, 0.7497, 0.6899], ["O", 0.5339, 0.9714, 0.9535], ["O", 0.9405, 0.6626, 0.9508], ["O", 0.8287, 0.0549, 0.7957], ["P", 0.2172, 0.6934, 0.5319], ["O", 0.425, 0.9635, 0.4231], ["O", 0.1394, 0.1202, 0.9939], ["O", 0.4598, 0.8924, 0.6813], ["O", 0.9219, 0.5684, 0.5832], ["O", 0.3956, 0.4141, 0.4978], ["P", 0.412, 0.6949, 0.7698], ["O", 0.6282, 0.8018, 0.5059], ["O", 0.0875, 0.666, 0.5462], ["O", 0.3155, 0.991, 0.9661], ["O", 0.9396, 0.144, 0.9595], ["O", 0.7671, 0.0153, 0.9456], ["O", 0.9272, 0.1314, 0.6701], ["O", 0.0107, 0.4475, 0.4314], ["O", 0.1299, 0.4776, 0.5784], ["P", 0.2827, 0.8321, 0.887], ["P", 0.469, 0.4087, 0.4652], ["O", 0.1373, 0.6261, 0.4036], ["O", 0.815, 0.9216, 0.4884], ["O", 0.201, 0.0841, 0.4178], ["O", 0.3416, 0.7553, 0.4202], ["P", 0.9245, 0.3696, 0.511], ["O", 0.9941, 0.7891, 0.882], ["O", 0.5902, 0.7103, 0.6739], ["O", 0.6316, 0.7767, 0.9153], ["O", 0.8393, 0.7355, 0.5125], ["O", 0.6113, 0.0865, 0.6863], ["O", 0.2028, 0.3677, 0.9511], ["O", 0.237, 0.9067, 0.4564], ["O", 0.5991, 0.6328, 0.9858], ["O", 0.1475, 0.0118, 0.6499], ["P", 0.6548, 0.445, 0.9119], ["O", 0.9952, 0.2457, 0.7272], ["O", 0.4577, 0.6358, 0.9092], ["O", 0.4839, 0.5244, 0.4423], ["O", 0.537, 0.7192, 0.8534], ["O", 0.4076, 0.1359, 0.7961], ["P", 0.8435, 0.9688, 0.7618], ["O", 0.2254, 0.214, 0.5347], ["P", 0.3733, 0.9848, 0.6963], ["O", 0.7808, 0.19, 0.7224], ["O", 0.3457, 0.8437, 0.848], ["O", 0.4416, 0.3155, 0.4343], ["P", 0.9026, 0.0159, 0.9522], ["O", 0.2932, 0.6038, 0.5559], ["O", 0.089, 0.3861, 0.6783], ["O", 0.4514, 0.4855, 0.8371], ["O", 0.4349, 0.8264, 0.4766], ["O", 0.9322, 0.0385, 0.7348], ["P", 0.4067, 0.5168, 0.9226], ["O", 0.2429, 0.8169, 0.5512], ["O", 0.2224, 0.2082, 0.6225], ["P", 0.1505, 0.8913, 0.6719], ["O", 0.2394, 0.685, 0.4927], ["O", 0.8879, 0.9138, 0.5585], ["P", 0.4156, 0.912, 0.9527], ["O", 0.7005, 0.3484, 0.8905], ["O", 0.5522, 0.0128, 0.4945], ["P", 0.7262, 0.3929, 0.4561], ["P", 0.0232, 0.5492, 0.5602], ["O", 0.3376, 0.1544, 0.4739], ["O", 0.6542, 0.5679, 0.8887], ["O", 0.132, 0.337, 0.8841], ["P", 0.4709, 0.4557, 0.7984], ["O", 0.7168, 0.4887, 0.4276], ["O", 0.9692, 0.4501, 0.9739], ["O", 0.0002, 0.4832, 0.5216], ["O", 0.7637, 0.2743, 0.4395], ["P", 0.2548, 0.1287, 0.5069], ["O", 0.0435, 0.8495, 0.6882], ["O", 0.61, 0.1681, 0.984], ["P", 0.2603, 0.5163, 0.5889], ["O", 0.5561, 0.3747, 0.7818], ["O", 0.3865, 0.8915, 0.9107], ["O", 0.5504, 0.9429, 0.8414], ["O", 0.3983, 0.3212, 0.9853], ["O", 0.0925, 0.5279, 0.9197], ["P", 0.4825, 0.8373, 0.8359], ["O", 0.3449, 0.426, 0.5965], ["O", 0.2534, 0.9193, 0.7027], ["P", 0.0536, 0.8667, 0.9075]]}, "definitions": "The barrier for holes is the channel's valence edge less the insulator's, and that for electrons is the insulator's conduction edge less the channel's. By our own rule, the glass's valence edge passes over one filled level for every 20 anions, which in oxides usually puts it 0.2 to 0.7 eV under the highest, and with nitrogen can put it further. Its conduction edge passes over up to as many empty levels that are spread over fewer than ten atoms.", "notes_on_the_results": {"why_null": "Most of this design's stacks have no gap, so charge can cross their interfaces and pin the line-up. The mean barriers are left null, as are those of each stack with no gap."}, "run_times": ["r²SCAN and HSE06 on the channel's crystal in our DFT code (8 atoms): 44 s on 16 vCPUs (Intel Xeon).", "melt, quench and vibrations of the glass with PET-MAD, 6 runs (112 atoms): 2,227 to 4,585 s each on 4 vCPUs (AMD EPYC).", "r²SCAN relaxation of the glass in our DFT code, 6 runs (112 atoms): 419 to 1,302 s each on 16 vCPUs (AMD EPYC, Intel Xeon).", "levels of the glass in our DFT code, once with HSE06 and twice with dielectric-dependent PBE0, 6 runs (112 atoms): 231 to 445 s each on 16 vCPUs (AMD EPYC, Intel Xeon).", "melt and quench of the insulator on the channel with PET-MAD, 10 runs (237 atoms): 768 to 1,242 s each on 16 vCPUs (AMD EPYC, Intel Xeon).", "r²SCAN relaxation of the stack in our DFT code, 10 runs (237 atoms): 431 to 794 s each on 16 vCPUs (AMD EPYC, Intel Xeon)."]}